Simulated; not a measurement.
{"formula": "Zr2N2S", "space_group": "P6_3/mmc", "property": "lattice thermal conductivity", "of": {"temperature_K": 600}, "method": {"name": "the phonons' Boltzmann equation with three-phonon, four-phonon and isotope scattering, and wave-like tunnelling between branches, on forces from r²SCAN", "program": "The DFT code, phono3py 4.13 and FourPhonon 1.3, with our own scripts for the force constants", "known_error": "In our test of r²SCAN near 300 K on 44 crystals that are bonded in three dimensions, it lay typically 13% above single crystals' measured values and 50% above polycrystals', and one in ten was off by a factor of 2."}, "notes": ["The conductivity is a mean over directions, for the perfect lattice as it is at 0 K, whether or not that survives to this temperature.", "The force constants were fitted to the forces in 68 randomly displaced supercells, with Born charges found by perturbation theory with r²SCAN.", "The strongest bonds set the cubic forces' share, which says little of a loosely held atom.", "The carriers' medians are weighted by the heat that each mode carries, and that of the free path needn't be the product of the other two. These medians follow whichever modes still carry the heat, so more scattering can raise them.", "Branches are counted from the lowest at each wavevector.", "The phonons' mesh has 1,125 wavevectors, and a listed mode's share of the heat is that of all its equivalent wavevectors together. The modes nearest Γ also stand for the longer waves that the mesh misses, so their shares, and those of the lowest frequencies, depend on the mesh.", "Tunnelling between branches is in the conductivity, and is left out of the shares of the heat and of the medians.", "The grains' walls are taken to scatter every phonon. The values by axis within one grain have the bulk crystal's tunnelling.", "Wavevectors q are in the reciprocal axes of the conventional cell."], "values": {"conductivity_W_per_m_K": 8.9, "conductivity_by_axis_W_per_m_K": {"a": 11, "b": 11, "c": 5.5}, "isotopically_pure_conductivity_W_per_m_K": 9.1, "conductivity_in_100_nm_grains_W_per_m_K": 6.6, "conductivity_by_axis_within_one_100_nm_grain_W_per_m_K": {"a": 8.1, "b": 8.1, "c": 3.6}, "frequency_below_which_heat_is_carried_in_100_nm_grains_cm-1": {"50%": 130, "90%": 278}, "percent_of_heat_by_the_lowest_three_branches_in_100_nm_grains": 45, "lattice_thermal_diffusivity_mm2_per_s": 3.4, "isochoric_heat_capacity_MJ_per_m3_K": 2.65, "heat_carriers": {"median_free_path_nm": 16, "median_speed_km_per_s": 3.5, "median_lifetime_ps": 4.3, "percent_of_heat_capacity_that_carries_half_the_heat": 2.5}, "frequency_below_which_heat_is_carried_cm-1": {"50%": 107, "90%": 243}, "percent_of_heat_by_frequency_cm-1": {"0 to 50": 15, "50 to 100": 33, "100 to 150": 22, "150 to 200": 13, "200 to 250": 7, "250 to 300": 4, "300 to 350": 1, "350 to 400": 0, "400 to 450": 1, "over 450": 5}, "percent_of_heat_by_branch": {"1": 18, "2": 16, "3": 20, "4": 11, "5": 7, "6": 5, "7 to 30": 23}, "modes_that_carry_the_most_heat": [{"branch": 3, "at": "q = (1/15, 0, 0)", "equivalent_wavevectors": 6, "frequency_cm-1": 50, "speed_km_per_s": 7.0, "lifetime_ps": 38, "percent_of_heat": 6.4}, {"branch": 2, "at": "q = (1/15, 0, 1/5)", "equivalent_wavevectors": 12, "frequency_cm-1": 35, "speed_km_per_s": 4.0, "lifetime_ps": 42, "percent_of_heat": 3.7}, {"branch": 3, "at": "q = (1/15, 0, 1/5)", "equivalent_wavevectors": 12, "frequency_cm-1": 61, "speed_km_per_s": 6.7, "lifetime_ps": 15, "percent_of_heat": 3.6}, {"branch": 3, "at": "q = (0, 0, 1/5)", "equivalent_wavevectors": 2, "frequency_cm-1": 36, "speed_km_per_s": 7.0, "lifetime_ps": 70, "percent_of_heat": 2.8}, {"branch": 2, "at": "q = (1/15, 0, 2/5)", "equivalent_wavevectors": 12, "frequency_cm-1": 50, "speed_km_per_s": 4.0, "lifetime_ps": 27, "percent_of_heat": 1.8}, {"branch": 1, "at": "q = (1/15, 0, 0)", "equivalent_wavevectors": 6, "frequency_cm-1": 23, "speed_km_per_s": 3.3, "lifetime_ps": 47, "percent_of_heat": 1.7}, {"branch": 1, "at": "q = (1/15, 0, 1/5)", "equivalent_wavevectors": 12, "frequency_cm-1": 31, "speed_km_per_s": 3.5, "lifetime_ps": 23, "percent_of_heat": 1.6}, {"branch": 1, "at": "q = (2/15, 1/15, 1/5)", "equivalent_wavevectors": 24, "frequency_cm-1": 66, "speed_km_per_s": 3.5, "lifetime_ps": 11, "percent_of_heat": 1.1}], "heat_capacity_weighted_anharmonic_linewidth_percent_of_frequency": 1.9, "cubic_forces_at_classical_thermal_displacements_percent_of_harmonic": 18, "four_phonon_percent_of_heat_carrying_phonons_scattering": 6, "tunnelling_percent_of_conductivity": 2}, "structure": {"cell": {"a": 3.617, "c": 12.87}, "sites": [["Zr", "4f", "1/3", "2/3", 0.1021], ["N", "4f", "1/3", "2/3", 0.5677], ["S", "2b", 0, 0, 0.25]], "relaxed_in": "r²SCAN", "starting_structure": "a measured one from the Crystallography Open Database"}, "ground_state": {"method": "r²SCAN", "program": "dft", "energy_above_hull_meV_per_atom": 0, "magnetic_order": "none"}, "notes_on_the_results": {"notes": ["The conductivity would be 7% higher without four-phonon scattering, and 3% lower in the relaxation-time approximation.", "Our own correction for the longest sound waves, which phono3py's mesh samples poorly, gives 9% of the conductivity.", "Tunnelling isn't calculated again for the mean values without four-phonon scattering, with one isotope of each element and in grains, but is held at 0.21 W/(m K).", "By the fitted force constants, the lowest optical mode at Γ is 72 cm⁻¹, moving the atoms mostly perpendicular to c, with 89% of its kinetic energy on Zr and 11% on N; and the lowest mode of the waves that double the cell, at A, is 47 cm⁻¹, moving the atoms mostly perpendicular to c, with 80% of its kinetic energy on Zr and 11% on N.", "A separate calculation of its harmonic spectrum, by frozen waves, found no imaginary mode at its own wavevectors.", "The remaining notes are on the crystal's structure and ground state.", "At its size, the gap in r²SCAN is typically 20 to 40% too narrow, by our tests, and can be under half the real one."]}, "run_times": {"this_property": ["Drawing of randomly displaced supercells: 1 s on 4 vCPUs (Intel Xeon).", "r²SCAN single point, 58 runs: from 8 s (40 atoms, 18 k-points) to 22 s (50 atoms, 24 k-points) on 16 vCPUs (AMD EPYC), summing to 11 min.", "r²SCAN single point, 14 runs (30 atoms): from 20 s (18 k-points) to 30 s (20 k-points) on 4 vCPUs (AMD EPYC), summing to 5.6 min.", "r²SCAN DFPT permittivity and Born charges with their ground state (10 atoms, 192 k-points, further k-points of its own for the field's response): 10 s on 16 vCPUs (AMD EPYC).", "phono3py and FourPhonon, phonon Boltzmann transport with three-phonon scattering and randomly sampled four-phonon processes, after a fit of force constants to given forces (10 atoms, 1,125 three-phonon q-points): 3.8 min on 16 vCPUs (AMD EPYC).", "Together these used 4.3 vCPU-hours."]}}